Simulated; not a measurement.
{"formula": "YVSbO6", "space_group": "Cc", "property": "relaxed structure and formation energy", "method": {"name": "r²SCAN+U (U = 1 eV on V)", "program": "dft", "known_error": "On oxides and halides with a U in our tests, it missed measured formation enthalpies by 0.03 eV per atom and volumes by 1% on average. Its competing phases and elements may have used any of our builds. Put on one zero, their energies agreed within 0.13 meV per atom in nine of ten, but about one magnetic run in fifty ended in another state."}, "notes": ["A learned potential took the relaxation's first steps, and DFT finished it. No distortion of lower symmetry was looked for, except any that an order of spins or orbitals brings, so the crystal may be unstable against one.", "The values with spin–orbit coupling rest on a further run, with no atom moved and the spins started along c. All the others leave it out.", "The hull is built from a list of measured and predicted phases of these elements, in the same method. Most of those were relaxed by a learned potential and then loosely by DFT, which in a few left the potential's cell as it was.", "The energies of the metals with a U, and of O₂, F₂ and Cl₂, each have a shift that is fitted to measured formation enthalpies.", "A label such as O1 counts that element's sites, in the structure's order.", "Our list of phases has no other structure of this formula, so none was compared.", "In our tests on six oxides and oxyhalides of Ti or V with one d electron, the gap in r²SCAN with a U was 0.1 to 0.7 eV too narrow in three, but about 0.8 too wide in the three whose measured gaps are only 0.1 to 0.2 eV.", "r²SCAN+U can choose the wrong magnetic order, or give one to a crystal that really has none.", "A U can give moments to a compound with one d electron that really has none, as it does the metal SrVO₃, and VO₂, whose ions really pair.", "With a U, an order of the d orbitals can distort a crystal far more than it really does."], "caution": "Some of these results are doubtful; see the notes after them.", "structure": {"cell": {"a": 5.175, "b": 8.843, "c": 9.722, "beta": 90.5}, "sites": [["Y", "4a", 0, 0.0026, 0], ["V", "4a", 0.0013, 0.3305, 0.2498], ["Sb", "4a", 0.4924, 0.1678, 0.2502], ["O", "4a", 0.1281, 0.4928, 0.3582], ["O", "4a", 0.1721, 0.1825, 0.3616], ["O", "4a", 0.1729, 0.1799, 0.8613], ["O", "4a", 0.3052, 0.322, 0.1392], ["O", "4a", 0.3187, 0.3134, 0.6423], ["O", "4a", 0.3525, 0.0019, 0.1381]], "relaxed_in": "r²SCAN+U (U = 1 eV on V)", "before_relaxation": {"source": "a calculated one from the Alexandria database", "space_group": "P-31c", "cell": {"a": 5.203, "c": 9.83}, "sites": [["Y", "2b", 0, 0, 0], ["V", "2c", "1/3", "2/3", 0.25], ["Sb", "2d", "2/3", "1/3", 0.25], ["O", "12i", 0.0064, 0.3625, 0.1399]]}}, "values": {"formation_energy_eV_per_atom": -2.615, "energy_above_hull_meV_per_atom": 66, "band_gap_eV": 1.24, "gap_is_direct": false, "least_direct_gap_eV": 1.37, "density_g_per_cm3": 5.34, "volume_Å3_per_atom": 12.36, "magnetic_order": "ferromagnetic", "kind_of_order_is_decided_in_this_method": false, "net_moment_μB_per_formula_unit": 1.0, "formation_energy_with_spin_orbit_eV_per_atom": -2.611, "band_gap_with_spin_orbit_eV": 1.24, "dimensions_of_bonding": 3, "is_polar": true, "nearest_neighbours_Å": {"V–O": 1.89, "Sb–O": 1.96, "Y–O": 2.26}, "neighbours": {"Y": "6 O at 2.26 to 2.36 Å [YO₆ octahedron]", "V": "6 O at 1.89 to 2.03 Å [VO₆ octahedron, angles 81 to 95°]", "Sb": "6 O (2 at 1.96, 3 at 1.99 and 1 at 2.00 Å) [SbO₆ octahedron, angles 80 to 95°]", "O1, O2, O3, O4, O5 and O6": "1 V at 1.89 to 2.03 Å, 1 Sb at 1.96 to 2.00 Å and 1 Y at 2.26 to 2.36 Å"}, "shortest_distances_of_other_pairs_Å": {"V–Sb": 2.92, "Y–V": 3.78, "Y–Sb": 3.79}, "lowest_mixture_of_other_formulas": [{"formula": "VSbO4", "space_group": "I4_1md", "share_of_atoms": 0.333, "formation_energy_eV_per_atom": -2.094, "structure_is_from": "the Materials Project"}, {"formula": "YSbO4", "space_group": "P-1", "share_of_atoms": 0.333, "formation_energy_eV_per_atom": -2.728, "structure_is_from": "the Materials Project"}, {"formula": "YVO4", "space_group": "I4_1/amd", "share_of_atoms": 0.333, "formation_energy_eV_per_atom": -3.222, "structure_is_from": "the Materials Project"}], "energy_above_that_mixture_meV_per_atom": 66}, "notes_on_the_results": {"notes": ["The crystal's relaxation began in space group P-31c with 18 atoms in the primitive cell, and didn't keep that symmetry.", "Through its 6 O, Y shares corners with 6 V and 6 Sb. Through its 6 O, V shares edges with 3 Sb, and corners with 6 Y. Through its 6 O, Sb shares edges with 3 V, and corners with 6 Y.", "The formation energy is relative to hcp Y (ferromagnetic in r²SCAN, unlike the real metal; the moments lower that metal by about 40 meV per Y atom), V's fitted energy, rhombohedral Sb and O₂'s fitted energy.", "The magnetic order is undecided, since the lowest states are too close to rank with confidence.", "Occupations of the d shells' natural orbitals, out of 1 for each spin, with U = 1 eV on V: V, majority 0.98, 0.36, 0.30, 0.22, 0.20 and minority 0.32, 0.29, 0.17, 0.16, 0.11.", "The electrons with a U may settle in several states, and this is the lowest that a search found in this cell. The orbitals with a U have less symmetry than the starting structure, and the atoms were free to follow.", "The band gap is indirect, from a point near k = (0.55, 0, 0.25) to Γ. Both edges of the gap belong to the majority spin. The least direct gap within one spin lies at a point near k = (0.29, 0.29, −0.46). Here k is in the reciprocal axes of the conventional cell."]}, "run_times": {"relaxation_and_ground_state": ["The learned potential PET-OMat, first guess at the structure, which DFT may not use (18 atoms): 8 s on 4 vCPUs (AMD EPYC).", "r²SCAN+U single point (18 atoms, 48 k-points, spin-polarised): 25 s on 4 vCPUs (AMD EPYC).", "r²SCAN+U search for the lowest filling of the orbitals, 3 runs (18 atoms, 12 k-points, spin-polarised, light settings): 22 s to 8.8 min each on 4 vCPUs (AMD EPYC), summing to 11 min.", "r²SCAN+U single point, 15 runs (18 atoms): from 13 s (42 k-points, light settings) to 45 s (60 k-points, spin-polarised, light settings) on 4 vCPUs (AMD EPYC), summing to 7.5 min.", "r²SCAN+U single point, 12 runs (spin-polarised, light settings): from 16 s (18 atoms, 42 k-points) to 55 s (72 atoms, 12 k-points) on 16 vCPUs, summing to 7.1 min.", "r²SCAN+U relaxation, 7 runs (spin-polarised): from 37 s (18 atoms, 180 k-points, 2 steps) to 4.0 min (36 atoms, 98 k-points, 2 steps) on 16 vCPUs, summing to 12 min.", "r²SCAN+U single point with band energies, 3 runs (18 atoms, spin-polarised): from 14 s (32 k-points, bands at 18 k-points) to 35 s (196 k-points, bands at 80 k-points) on 16 vCPUs (AMD EPYC), summing to 66 s.", "r²SCAN+U+SOC single point with band energies (18 atoms, 32 k-points, bands at 18 k-points): 31 s on 16 vCPUs (AMD EPYC).", "Together these used 6.8 vCPU-hours."]}}